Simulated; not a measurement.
{"formula": "AgSbO3", "space_group": "Fd-3m", "property": "electric field gradients and quadrupole couplings", "method": {"name": "r²SCAN", "program": "dft", "known_error": "In our tests on 74 crystals, 83 quadrupole couplings of various elements lay typically 10% from the measured ones, and within 25% four times in five, though small ones can be far off."}, "notes": ["The gradients are for atoms at rest. Vzz is the tensor's principal value of largest size. A coupling is the size of eQVzz/h, for the isotope's tabulated quadrupole moment Q (Stone, IAEA, INDC(NDS)-0833, 2021).", "Spin–orbit coupling is left out, which can move the gradients at and beside Sb. In our tests it moved some heavy elements' by next to nothing, and Bi's in Bi₂Se₃ by over half.", "The remaining notes are on the crystal's structure and ground state.", "r²SCAN puts Cu's and Ag's filled d levels too high, so such a compound's gap is typically 0.8 to 1.5 eV too narrow, and can close.", "With spin–orbit coupling a gap in r²SCAN is usually too narrow, so it needn't be nearer the real one than the gap without."], "caution": "Some of these results are doubtful; see the notes after them.", "values": {"sites": {"Ag": {"Vzz_1e21_V_per_m2": 17.3, "asymmetry": 0.0}, "Sb": {"Vzz_1e21_V_per_m2": -0.83, "asymmetry": 0.0, "Vzz_axis": "along ⟨111⟩", "isotope": "121Sb", "quadrupole_coupling_size_MHz": 10.9, "highest_NQR_line_MHz": 3.26}, "O": {"Vzz_1e21_V_per_m2": 9.74, "asymmetry": 0.82, "isotope": "17O", "quadrupole_coupling_size_MHz": 6.03, "highest_NQR_line_MHz": 1.64}}}, "structure": {"origin_choice": 2, "cell": {"a": 10.285}, "sites": [["Ag", "16c", 0, 0, 0], ["Sb", "16d", 0.5, 0.5, 0.5], ["O", "48f", 0.4257, 0.125, 0.125]], "relaxed_in": "r²SCAN", "starting_structure": "a measured one from the Crystallography Open Database"}, "ground_state": {"method": "r²SCAN", "program": "dft", "energy_above_hull_meV_per_atom": 0, "magnetic_order": "none"}, "notes_on_the_results": {"notes": ["By Löwdin's projections, Sb's p orbital along the axis of Vzz holds 0.61 electrons, and the two across it 0.59 each on average. These counts move charge from anions to cations, so they compare only between sites with like neighbours, and to about 0.03 electron. So small an imbalance says little about the gradient.", "Where the asymmetry is near 1, Vzz's sign and axis say little."]}, "run_times": {"this_property": ["r²SCAN single point with electric field gradients (20 atoms, 5×5×5 k-mesh): 9 s on 4 vCPUs (AMD EPYC).", "r²SCAN single point (20 atoms, 5×5×5 k-mesh): 12 s on 4 vCPUs (AMD EPYC).", "Together these used 84 vCPU-seconds."]}}